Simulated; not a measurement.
{"property": "binding energies and charge levels of a defect pair", "host": "α-quartz SiO₂", "formula": "SiO2", "space_group": "P3_221", "defect": "N on a site of O next to S on a site of O", "symbol": "N_O–S_O", "method": "The defects' values and the gaps are calculated by DFT, and not measured. The main ones are the hybrid HSE06's, with PBE0's and r²SCAN's beside them where those were obtained. The program is the DFT code, a plane-wave PAW code, at 420 eV, with one mean-value k-point in each supercell. In every functional the cell is held at r²SCAN's lattice, and the host's sites and the distances between them are r²SCAN's. At each charge r²SCAN relaxed many starts in the small cell (sites, bonds made or broken, spins and random moves), and the best of those in the main cell. HSE06 then relaxed the best few at the charges that might be stable, with further starts where a carrier might settle on one atom. PBE0, whose gap is wider, relaxed HSE06's lowest states again. Charged cells have Kumagai and Oba's correction (Phys. Rev. B 89, 195205), by our own code, with the static permittivity. Band edges are the perfect crystal's in the same functional, a hybrid's from a coarse mesh plus r²SCAN's change to a fine one, and they aren't shifted to the measured gap. As a check of the size, r²SCAN's lowest structures were relaxed again in the large cell. There is no spin–orbit coupling, dispersion term or vibrational energy. Each run's spin is collinear and fixed. Open shells with no net spin were tried only on dangling bonds in a covalent crystal, or where some moments had turned over by themselves. Holes on separate anions were mostly tried only with parallel spins, so their net spin is undecided.", "known_error": "Against 60 measured levels of pairs, most of them in Si and none a deep one in an oxide, this method's HSE06 missed by 0.09 eV on average and by at most 0.42, so close levels or spins may be in the wrong order, and 14 of the 60 came out metastable or at or beyond a band's edge. Against 18 measured binding energies HSE06 missed by 0.21 eV on average and by at most 0.74, nearly always binding too strongly. Other functionals' values weren't checked against measurements. Levels in wide-gap oxides and nitrides are probably less sure, since they move with the share of exact exchange. The large cell moved about 95% of r²SCAN's levels and bindings by 0.09 eV or less, though it tends to move a layered host's further. Searching 61 defects again, with three times the random moves, found a lower state in HSE06 for 5 of them, by 0.2 to 0.5 eV, and at 7 of 183 stable charges.", "definitions": "The two parts are nearest neighbours of their kinds of site, and an interstitial lies beside its partner or on an atom beside it. A binding energy is the separate parts' energy less the pair's, so it's positive where they attract. At a fixed charge the parts share it in the cheapest way that their counted states allow, which may leave a hole (h⁺) or an electron (e⁻) to the crystal. At a given Fermi level each has its own stable charge, and electrons come and go at that level. A neutral defect is the lowest of its neutral state and its charged ones with their carriers given to the crystal, at the band's edge or self-trapped. Each charge has the lowest sites, shape and spin that were found for it, so a level may join states on unlike sites. Levels are thermodynamic. Stable charges, structures and unlabelled values are HSE06's. A level at or just beyond an edge is of a localised state, and may lie inside the real gap, above all where HSE06's is too narrow. Another functional's values are for the same charges, from its own valence band, and may lie outside its own gap. They're left out where no such state was obtained in it, or its lowest isn't counted. A state isn't counted if a carrier has over 30% of its weight spread on the far half of the atoms, so shallow, hydrogen-like levels are missing, and such a donor or acceptor shows as charged across the gap. Nor is one in which the host breaks down at an extreme charge, by joining its anions with more holes than the parts bring or by further atoms leaving their sites, though most that have a milder charge's shape do count, as do most pairs with v_O at +2. Such states weren't searched in full. A state's energy is its cell's less the perfect cell's, with its electrons exchanged at the valence band's top and no reservoir for its atoms. Its nearest atoms are in Å from its middle. An atom's moment is the spin in its share of the cell, which can be a neighbour's dangling bond's. A small v is a vacancy.", "notes_with_values_in_HSE06_unless_they_name_another_method": ["Some of these results are doubtful; see the notes after them."], "band_gap_eV": {"HSE06": 7.78, "PBE0": 8.55, "r2SCAN": 6.6}, "binding_energies": {"at_fixed_charge": [{"reaction": "N_O(+1) + S_O(+2) → N_O–S_O(+3)", "doubt": "Undecided, since in HSE06 it would move by -0.4 eV with the rearranged states that aren't counted.", "binding_eV": {"HSE06": 1.73, "PBE0": 1.73, "r2SCAN": 1.72}}, {"reaction": "N_O(+1) + S_O(+1) → N_O–S_O(+2)", "doubt": "Undecided, since in HSE06 it would move by +0.4 eV with the rearranged states that aren't counted.", "binding_eV": {"HSE06": 1.64, "PBE0": 1.64, "r2SCAN": 1.41, "r2SCAN_in_the_large_cell": 1.31}}, {"reaction": "N_O(0) + S_O(+1) → N_O–S_O(+1)", "binding_eV": {"HSE06": 1.8, "PBE0": 1.79, "r2SCAN": 1.53, "r2SCAN_in_the_large_cell": 1.48}}, {"reaction": "N_O(0) + S_O(0) → N_O–S_O(0)", "binding_eV": {"HSE06": 0.2, "PBE0": 0.19, "r2SCAN": 0.24, "r2SCAN_in_the_large_cell": 0.22}}, {"reaction": "N_O(-1) + S_O(0) → N_O–S_O(-1)", "binding_eV": {"HSE06": 0.22, "PBE0": 0.22, "r2SCAN": 0.22, "r2SCAN_in_the_large_cell": 0.22}}], "by_fermi_level_in_HSE06": [{"fermi_level": "the valence band's top", "reaction": "N_O(+1) + S_O(+2) → N_O–S_O(+3)", "doubt": "Undecided, since in HSE06 it would move by -0.4 eV with the rearranged states that aren't counted.", "binding_eV": {"HSE06": 1.73}}, {"fermi_level": "mid-gap", "reaction": "N_O(-1) + S_O(0) → N_O–S_O(-1)", "binding_eV": {"HSE06": 0.22}}, {"fermi_level": "the conduction band's bottom", "reaction": "N_O(-1) + S_O(0) → N_O–S_O(-1)", "binding_eV": {"HSE06": 0.22}}], "between_neutral_defects_in_HSE06": {"binding_eV": {"HSE06": 0.2}, "with_their_carriers_in_the_crystal": []}}, "stable_charges_in_HSE06": [3, 2, 1, 0, -1], "charge_transition_levels": [{"transition": "(+3/+2)", "above_valence_band_eV": {"HSE06": 0.14, "PBE0": 0.54, "r2SCAN": -0.64}, "below_conduction_band_in_HSE06_eV": 7.65}, {"transition": "(+2/+1)", "above_valence_band_eV": {"HSE06": 1.16, "PBE0": 1.56, "r2SCAN": 0.41, "r2SCAN_in_the_large_cell": 0.35}, "below_conduction_band_in_HSE06_eV": 6.63}, {"transition": "(+1/0)", "above_valence_band_eV": {"HSE06": 3.15, "PBE0": 3.54, "r2SCAN": 2.07, "r2SCAN_in_the_large_cell": 2.04}, "below_conduction_band_in_HSE06_eV": 4.63}, {"transition": "(0/-1)", "above_valence_band_eV": {"HSE06": 3.72, "PBE0": 4.11, "r2SCAN": 2.92, "r2SCAN_in_the_large_cell": 2.91}, "below_conduction_band_in_HSE06_eV": 4.06}], "parts_alone": {"N_O": {"stable_charges_in_HSE06": [1, 0, -1], "charge_transition_levels": [{"transition": "(+1/0)", "above_valence_band_eV": {"HSE06": 1.32, "PBE0": 1.71, "r2SCAN": 0.52, "r2SCAN_in_the_large_cell": 0.52}, "below_conduction_band_in_HSE06_eV": 6.47}, {"transition": "(0/-1)", "above_valence_band_eV": {"HSE06": 3.74, "PBE0": 4.14, "r2SCAN": 2.9, "r2SCAN_in_the_large_cell": 2.91}, "below_conduction_band_in_HSE06_eV": 4.04}]}, "S_O": {"stable_charges_in_HSE06": [2, 1, 0], "charge_transition_levels": [{"transition": "(+2/+1)", "above_valence_band_eV": {"HSE06": 0.05, "PBE0": 0.44, "r2SCAN": -0.95, "r2SCAN_in_the_large_cell": -1.18}, "below_conduction_band_in_HSE06_eV": 7.74}, {"transition": "(+1/0)", "above_valence_band_eV": {"HSE06": 1.55, "PBE0": 1.94, "r2SCAN": 0.78, "r2SCAN_in_the_large_cell": 0.77}, "below_conduction_band_in_HSE06_eV": 6.23}], "levels_at_or_just_beyond_an_edge_in_HSE06": [{"transition": "(0/-1)", "above_valence_band_eV": {"HSE06": 8.1, "PBE0": 8.5, "r2SCAN": 7.15, "r2SCAN_in_the_large_cell": 7.15}, "below_conduction_band_in_HSE06_eV": -0.31, "below_conduction_band_in_PBE0_eV": 0.05}]}}, "states": [{"method": "HSE06", "charge": 4, "stable_for_fermi_levels_eV": null, "net_spin_μB": 1, "structure": "One Si lies between the sites, with 3 O at 1.56 to 1.73 Å and 1 N at 1.92 Å. One N lies on a 2-fold site of O, with 1 S at 1.52 Å and 2 Si at 1.89 to 1.92 Å. One S lies between the sites, with 1 N at 1.52 Å, 3 O at 2.37 to 2.98 Å and 2 Si at 2.86 to 3.05 Å. A 4-fold site of Si is empty, 1.49 Å from the Si, 1.64 Å from the N and 1.95 Å from the S. A 2-fold site of O is empty, 3.09 Å from the Si, 2.68 Å from the N and 1.90 Å from the S. The two empty sites are 1.62 Å apart. Its largest moments, in μB, are 0.67 on S.", "energy_eV": {"HSE06": -150.833}, "of_which_Kumagai_Oba_correction_eV": 5.782}, {"method": "HSE06", "charge": 3, "stable_for_fermi_levels_eV": [0.0, 0.14], "net_spin_μB": 2, "structure": "One Si lies between the sites, with 3 O at 1.57 to 1.74 Å and 1 N at 1.78 Å. One N lies 0.31 Å from a 2-fold site of O, with 1 S at 1.59 Å and 2 Si at 1.78 to 1.80 Å. One S lies between the sites, with 1 N at 1.59 Å, 7 O at 2.65 to 3.22 Å and 3 Si at 2.84 to 3.41 Å. A 4-fold site of Si is empty, 1.53 Å from the Si, 1.62 Å from the N and 1.69 Å from the S. A 2-fold site of O is empty, 3.13 Å from the Si, 2.77 Å from the N and 1.77 Å from the S. The two empty sites are 1.62 Å apart. Its largest moments, in μB, are 1.35 on S and 0.39 on N.", "energy_eV": {"HSE06": -152.016}, "of_which_Kumagai_Oba_correction_eV": 3.293, "nearest_atoms": ["Si -1.48 -0.51 0.65", "N 0.27 -0.70 0.92", "S 1.18 0.33 0.14", "O -1.78 -1.12 -0.77", "O -1.72 1.04 0.77", "O -2.25 -1.48 1.88", "Si 1.07 -2.14 1.63", "Si 1.16 2.70 -2.32"], "next_state_found": {"method": "HSE06", "higher_by_eV": {"HSE06": 0.04}, "net_spin_μB": 0, "structure": "One Si lies between the sites, with 3 O at 1.57 to 1.77 Å and 1 N at 1.77 Å. One N lies 0.32 Å from a 2-fold site of O, with 1 S at 1.59 Å and 2 Si at 1.77 to 1.78 Å. One S lies between the sites, with 1 N at 1.59 Å and 2 O at 2.08 to 2.66 Å. A 4-fold site of Si is empty, 1.48 Å from the Si, 1.76 Å from the N and 2.04 Å from the S. A 2-fold site of O is empty, 3.10 Å from the Si, 2.91 Å from the N and 2.23 Å from the S. The two empty sites are 1.62 Å apart."}}, {"method": "HSE06", "charge": 2, "stable_for_fermi_levels_eV": [0.14, 1.16], "net_spin_μB": 1, "structure": "One Si lies between the sites, with 3 O at 1.57 to 1.78 Å and 1 N at 1.76 Å. One N lies 0.32 Å from a 2-fold site of O, with 1 S at 1.66 Å and 2 Si at 1.76 to 1.81 Å. One S lies between the sites, with 1 N at 1.66 Å, 3 Si at 2.40 to 2.93 Å and 4 O at 2.87 to 3.09 Å. A 4-fold site of Si is empty, 1.39 Å from the Si, 1.36 Å from the N and 1.69 Å from the S. A 2-fold site of O is empty, 2.99 Å from the Si, 2.45 Å from the N and 1.29 Å from the S. The two empty sites are 1.62 Å apart. Its largest moments, in μB, are 0.62 on S and 0.27 on N.", "energy_eV": {"HSE06": -151.878}, "of_which_Kumagai_Oba_correction_eV": 1.599, "nearest_atoms": ["Si -1.47 -0.40 0.76", "N 0.28 -0.55 0.87", "S 1.19 0.08 -0.37", "Si 0.97 2.09 -1.67", "O -1.81 1.13 0.90", "O -1.88 -1.05 -0.62", "O -2.27 -1.36 2.03", "Si 1.07 -1.95 1.69", "O -0.23 2.31 -2.68"], "next_state_found": {"method": "HSE06", "higher_by_eV": {"HSE06": 0.51}, "net_spin_μB": 1, "structure": "One N lies between the sites, with 1 S at 1.64 Å and 2 Si at 1.85 to 1.86 Å. One S lies 0.87 Å from a 2-fold site of O, with 1 N at 1.64 Å, 3 Si at 2.22 to 2.85 Å and 2 O at 2.82 to 2.87 Å. A 2-fold site of O is empty, 1.02 Å from the N and 2.60 Å from the S. Those two atoms are 1.64 Å apart. Its largest moments, in μB, are 0.44 on N and 0.41 on S."}}, {"method": "HSE06", "charge": 1, "stable_for_fermi_levels_eV": [1.16, 3.15], "net_spin_μB": 0, "structure": "One N lies between the sites, with 1 S at 1.73 Å and 2 Si at 1.76 to 1.78 Å. One S lies 0.89 Å from a 2-fold site of O, with 1 N at 1.73 Å and 2 Si at 2.19 to 2.30 Å. A 2-fold site of O is empty, 1.08 Å from the N and 2.71 Å from the S. Those two atoms are 1.73 Å apart.", "energy_eV": {"HSE06": -150.722}, "of_which_Kumagai_Oba_correction_eV": 0.442, "nearest_atoms": ["N 0.17 -0.15 -0.23", "S -1.27 -0.15 0.73", "Si -0.09 0.90 -1.63", "Si 1.41 -1.31 0.25", "Si -0.59 -1.53 2.29", "O 1.19 1.48 -2.43"], "next_state_found": {"method": "HSE06", "higher_by_eV": {"HSE06": 0.2}, "net_spin_μB": 0, "structure": "One N lies 0.42 Å from a 2-fold site of O, with 1 S at 1.72 Å and 2 Si at 1.75 to 1.77 Å. One S lies between the sites, with 1 N at 1.72 Å, 3 Si at 2.23 to 2.67 Å and 2 O at 2.76 to 2.81 Å. A 2-fold site of O is empty, 2.99 Å from the N and 1.33 Å from the S. Those two atoms are 1.72 Å apart."}}, {"method": "HSE06", "charge": 0, "stable_for_fermi_levels_eV": [3.15, 3.72], "net_spin_μB": 1, "structure": "One N lies 0.34 Å from a 2-fold site of O, with 2 Si at 1.68 to 1.69 Å. One S lies 0.62 Å from a 2-fold site of O, with 2 Si at 2.09 Å. Those two atoms are 2.78 Å apart. Its largest moments, in μB, are 0.75 on N and 0.16 on S.", "energy_eV": {"HSE06": -147.569}, "of_which_Kumagai_Oba_correction_eV": 0, "nearest_atoms": ["N -0.34 -0.39 1.29", "S 0.34 0.39 -1.29", "Si -1.29 0.11 0.00", "Si 0.38 -1.85 1.75", "Si 0.50 2.37 -1.95"], "next_state_found": {"method": "HSE06", "higher_by_eV": {"HSE06": 0.04}, "net_spin_μB": 1, "structure": "One N lies on a 2-fold site of O, with 2 Si at 1.70 Å. One S lies 0.63 Å from a 2-fold site of O, with 2 Si at 2.10 Å. Those two atoms are 2.79 Å apart. Its largest moments, in μB, are 0.79 on N and 0.11 on S."}}, {"method": "HSE06", "charge": -1, "stable_for_fermi_levels_eV": [3.72, 7.78], "net_spin_μB": 0, "structure": "One N lies on a 2-fold site of O, with 2 Si at 1.61 to 1.62 Å. One S lies 0.63 Å from a 2-fold site of O, with 2 Si at 2.05 to 2.14 Å. Those two atoms are 3.21 Å apart.", "energy_eV": {"HSE06": -143.849}, "of_which_Kumagai_Oba_correction_eV": 0.282, "nearest_atoms": ["N 0.15 1.33 -0.89", "S -0.15 -1.33 0.89", "Si 0.83 -0.08 -0.55", "Si -0.79 1.80 -2.13", "Si -1.94 -0.48 1.43"], "next_state_found": {"method": "HSE06", "higher_by_eV": {"HSE06": 0.06}, "net_spin_μB": 0, "structure": "One S lies 0.60 Å from a 2-fold site of O, with 2 Si at 2.04 to 2.14 Å. One N lies 0.39 Å from a 2-fold site of O, with 2 Si at 1.61 to 1.62 Å. Those two atoms are 3.08 Å apart."}}], "search": {"charges_tried": [-3, -2, -1, 0, 1, 2, 3, 4, 5], "r2SCAN_relaxations_in_the_small_cell": 517, "r2SCAN_relaxations_in_the_main_cell": 73, "HSE06_relaxations": 32}, "host_crystal": {"lattice": "relaxed in r²SCAN", "primitive_cell_Å": ["4.9208 0.0000 0.0000", "-2.4604 4.2615 0.0000", "0.0000 0.0000 5.4165"], "atoms_Å": ["Si 2.3079 0.0000 3.6110", "Si -1.1539 1.9987 1.8055", "Si 1.3064 2.2628 0.0000", "O -1.0889 3.1153 2.9720", "O 0.3069 1.7608 1.1665", "O 0.7820 3.6469 4.7775", "O 3.2424 0.6146 2.4444", "O 1.3715 1.1462 4.2499", "O 2.7673 2.5007 0.6389"], "static_permittivity_in_r2SCAN_xx_yy_zz": [4.4, 4.4, 4.6], "supercells": {"small": {"atoms": 72, "nearest_image_Å": 10.1}, "main": {"atoms": 144, "nearest_image_Å": 13, "matrix": [[-2, 1, 0], [-2, -3, 0], [2, 1, 2]], "k_point": [0.23, -0.23, -0.25]}, "large": {"atoms": 288, "nearest_image_Å": 16.9}}}, "notes_on_the_results": {"notes_with_values_in_HSE06_unless_they_name_another_method": ["N_O–S_O(+3) has another spin within 0.1 eV, so its spin is undecided.", "N_O–S_O(+3) has more of the host's atoms off their sites than at -1, so its further carriers may be held by the rearranged host as much as by the defect.", "N_O–S_O(+3) has a charge correction of 3.3 eV, so its energy is less sure.", "N_O–S_O(+3) fits a point charge poorly, so its correction may be off by 0.2 eV, by a rough estimate.", "N_O–S_O(+2) has more of the host's atoms off their sites than at -1, so its further carriers may be held by the rearranged host as much as by the defect.", "N_O–S_O(+2) has a state in which atoms of the host have joined or left their sites, which isn't counted, whether the host or a guest holds the further holes. It would lie under the less positive charges for a Fermi level below 1.59 eV. The state that is given lies 0.43 eV above it.", "N_O–S_O(+4) has a state in which atoms of the host have joined or left their sites, which isn't counted, whether the host or a guest holds the further holes. It would lie under the less positive charges for a Fermi level below 0.28 eV.", "N_O–S_O(+5) has a state in which atoms of the host have joined or left their sites, which isn't counted, whether the host or a guest holds the further holes. It would lie under the less positive charges for a Fermi level below 0.08 eV.", "S_O(+2) moves, in r²SCAN, by +0.23 eV in the large cell, so its energy isn't converged with the size.", "As the cell gives it, S_O would also take the charge -2 within 0.3 eV of the conduction band. That isn't counted, as those electrons may be the host's own, and so may those of any level as near to that band.", "S_O(-2) has a state in which atoms of the host have left their sites to take the further electrons, which isn't counted. It would lie under the more positive charges for a Fermi level above 7.66 eV.", "S_O(+2) has a state in which atoms of the host have joined or left their sites, which isn't counted, whether the host or a guest holds the further holes. It would lie under the less positive charges for a Fermi level below 0.45 eV. The state that is given lies 0.40 eV above it.", "S_O(+3) has a state in which atoms of the host have joined or left their sites, which isn't counted, whether the host or a guest holds the further holes. It would lie under the less positive charges for a Fermi level below 0.45 eV.", "S_O(+4) has a state in which atoms of the host have joined or left their sites, which isn't counted, whether the host or a guest holds the further holes. It would lie under the less positive charges for a Fermi level below 0.17 eV."]}, "run_times": ["search of many r²SCAN relaxations, four at a time, in the small cell, 11 runs (72 atoms): 634 to 1,777 s each on 16 vCPUs (AMD EPYC).", "r²SCAN relaxation, in the main cell, 77 runs: 29 to 291 s each on 8 vCPUs (AMD EPYC, Intel Xeon).", "HSE06 band edges, in the primitive cell (9 atoms): 14 s on 32 vCPUs (AMD EPYC).", "r²SCAN band edges, in the primitive cell, 2 runs (9 atoms): 5 to 16 s each on 32 vCPUs (AMD EPYC).", "HSE06 relaxation, in the main cell, 33 runs: 5 to 18 s each on one H100.", "r²SCAN relaxation, in the large cell: 27 s on 32 vCPUs (AMD EPYC).", "r²SCAN relaxation, in the large cell, 5 runs: 5 to 16 s each on one H100.", "PBE0 relaxation, in the main cell, 6 runs: 5 to 9 s each on one H100.", "PBE0 band edges, in the primitive cell (9 atoms): 12 s on 32 vCPUs (AMD EPYC)."]}